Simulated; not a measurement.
{"formula": "NaCaPuBr6", "space_group": "P-31c", "property": "magnetic ground state among collinear orders", "method": {"name": "r²SCAN+U (U = 1 eV on Pu)", "program": "dft", "known_error": "Our tests don't give its error for the magnetic order of a compound of Np or Pu, and it can choose the wrong order, or give one to a crystal that really has none."}, "notes": ["The moments are spins alone, and a site's is that within a sphere whose radius is about 0.4 of its atom's shortest bond.", "The values with spin–orbit coupling rest on a further run, with no atom moved and the spins started along c. All the others leave it out. A small change in an actinide's spin doesn't show that the coupling matters little.", "The moments on plutonium are the spins alone, without the orbital moment, which opposes the spin and is usually as large or larger. The real moments on plutonium, and their order, may be quite different, or they may vanish. With five 5f electrons plutonium's real moment is about 1 μB at most, and with six it is zero, so a larger spin here doesn't mean a larger real moment.", "With spin–orbit coupling a gap in r²SCAN+U is usually too narrow, so it needn't be nearer the real one than the gap without."], "caution": "Some of these results are doubtful; see the notes after them.", "values": {"magnetic_order": "ferromagnetic", "kind_of_order_is_decided_in_this_method": false, "net_moment_μB_per_formula_unit": 5.0, "magnetisation_T": 0.19, "site_moments_μB": {"Pu": 4.81}, "with_spin_orbit": {"sizes_of_spin_moments_μB": {"Pu": 4.65}, "net_spin_moment_μB_per_formula_unit": 4.86}, "without_it_on_the_same_k_points": {"sizes_of_spin_moments_μB": {"Pu": 4.81}, "net_spin_moment_μB_per_formula_unit": 5.0}}, "structure": {"cell": {"a": 7.361, "c": 13.029}, "sites": [["Na", "2b", 0, 0, 0], ["Ca", "2c", "1/3", "2/3", 0.25], ["Pu", "2d", "2/3", "1/3", 0.25], ["Br", "12i", 0.0006, 0.3465, 0.6269]], "relaxed_in": "r²SCAN+U (U = 1 eV on Pu)", "starting_structure": "a calculated one from the Alexandria database"}, "ground_state": {"method": "r²SCAN+U", "program": "dft", "energy_above_hull_meV_per_atom": 5}, "notes_on_the_results": {"notes": ["The magnetic order is undecided, since the lowest states are too close to rank with confidence. One of them has opposed spins and no net moment, and the values are for another. The spins lie 7.3 Å or more apart and hardly couple, so they would be paramagnetic at all but the lowest temperatures.", "This is the lowest state found from nine collinear starts. With the full k-points, and relaxed only where that promised a gain, the best other state, in which the share of Pu–Pu pairs that are opposed is none at 7.35 Å and all at 7.77 Å, lies within 0.1 meV per Pu of it.", "An order of the f orbitals strains the crystal by up to 0.4%, which is averaged out in the structure that is given.", "The electrons with a U may settle in several states, and this is the lowest that a search found in this cell. The orbitals with a U have less symmetry than the starting structure, and the atoms were free to follow. A run that starts from free atoms' orbitals, with high parallel spins, ends instead in a metal. That lies 55 meV per atom above the lowest state that a search of the orbitals finds, with both on a starting guess that a learned potential had relaxed and DFT hadn't."]}}